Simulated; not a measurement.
{"formula": "CsAgS", "space_group": "Cmcm", "property": "relaxed structure and formation energy", "method": {"name": "r²SCAN+rVV10", "program": "dft"}, "notes": ["A learned potential took the relaxation's first steps, and DFT finished it. No distortion of lower symmetry was looked for, except any that an order of spins or orbitals brings, so the crystal may be unstable against one.", "The hull is built from a list of measured and predicted phases of these elements, in the same method. Most of those were relaxed by a learned potential and then loosely by DFT, which in a few left the potential's cell as it was.", "In our tests the cohesive energies of 22 transition metals missed by 0.4 eV per atom on average, and a compound carries its elements' errors in proportion.", "The formation energy is relative to bcc Cs, fcc Ag and orthorhombic S₈.", "r²SCAN+rVV10 puts Cu's and Ag's filled d levels too high, so such a compound's gap is typically 0.6 to 1.1 eV too narrow, and can close."], "values": {"formation_energy_eV_per_atom": -0.811, "energy_above_hull_meV_per_atom": 0, "cohesive_energy_eV_per_atom": 3.15, "band_gap_eV": 2.31, "gap_is_direct": false, "least_direct_gap_eV": 2.62, "density_g_per_cm3": 4.71, "volume_Å3_per_atom": 32.06, "magnetic_order": "none", "dimensions_of_bonding": 3, "is_polar": false, "nearest_neighbours_Å": {"Ag–S": 2.36, "Cs–S": 3.54}, "neighbours": {"Cs": "5 S (4 at 3.54 and 1 at 3.65 Å) and 2 Ag at 3.62 Å", "Ag": "2 S at 2.36 Å (180° apart) and 2 Ag at 3.20 Å", "S": "2 Ag at 2.36 Å (85° apart) and 5 Cs (4 at 3.54 and 1 at 3.65 Å) [distorted SAg₂Cs₅ pentagonal bipyramid]"}, "shortest_distances_of_other_pairs_Å": {"Cs–Cs": 3.85}, "lowest_mixture_of_other_formulas": [{"formula": "Cs2Ag4S3", "space_group": "C2/m", "share_of_atoms": 0.6, "formation_energy_eV_per_atom": -0.616, "structure_is_by_analogy": true}, {"formula": "Cs3AgS2", "space_group": "R-3c", "share_of_atoms": 0.4, "formation_energy_eV_per_atom": -1.065, "structure_is_from": "our own calculations"}], "energy_above_that_mixture_meV_per_atom": -15}, "structure": {"cell": {"a": 6.958, "b": 8.646, "c": 6.395}, "sites": [["Cs", "4c", 0, 0.376, 0.25], ["Ag", "4a", 0, 0, 0], ["S", "4c", 0, 0.7987, 0.25]], "relaxed_in": "r²SCAN+rVV10", "before_relaxation": {"source": "a calculated one from the Open Quantum Materials Database", "space_group": "Cmcm", "cell": {"a": 7.182, "b": 8.976, "c": 6.546}, "sites": [["Cs", "4c", 0, 0.3678, 0.25], ["Ag", "4a", 0, 0, 0], ["S", "4c", 0, 0.8076, 0.25]]}}, "notes_on_the_results": {"notes": ["An estimate puts this formula's other structure higher. It rests on a stored DFT result in the DFT code's r²SCAN, shifted by a fit to the scale of the DFT code's r²SCAN+rVV10. Only the shift depends on a structure that a learned potential relaxed. The nearest is in space group Pnma, and is estimated to lie about 15 meV per atom higher.", "The relaxed crystal is itself among the listed phases, one built by analogy with a form of CsAuS.", "No moments survive from a start with parallel spins.", "The band gap is indirect, from the zone-boundary point k = (0, 1, 0) to a point near k = (0, 0.12, 0). The least direct gap lies at a point near k = (0, 0.15, 0). Here k is in the reciprocal axes of the conventional cell."], "on_the_method": {"known_error": "On compounds with a large volume per atom in our tests, it missed measured formation enthalpies by 0.06 eV per atom and volumes by 1.7% on average. Its competing phases and elements may have used any of our builds. Put on one zero, their energies agreed within 0.13 meV per atom in nine of ten, but about one magnetic run in fifty ended in another state."}}, "run_times": {"relaxation_and_ground_state": ["The learned potential PET-MAD, first guess at the structure, which DFT may not use (6 atoms): 10 s on 4 vCPUs (AMD EPYC).", "r²SCAN+rVV10 single point, 2 runs (6 atoms): 8 s (48 k-points, spin-polarised) and 11 s (192 k-points) on 4 vCPUs (AMD EPYC).", "r²SCAN+rVV10 relaxation (6 atoms, 48 k-points, 6 steps): 9 s on 4 vCPUs (AMD EPYC).", "r²SCAN+rVV10 single point with band energies, 3 runs (6 atoms, 48 k-points): from 5 s (bands at 17 k-points) to 11 s (bands at 70 k-points) on 4 vCPUs (AMD EPYC), summing to 22 s.", "Together these used 4.0 vCPU-minutes."]}}